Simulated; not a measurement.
{"series": "Knocking atoms off bare Ru(0001), then modified (added O: 6 in the cell, or 7.9 per nm²), along the normal", "what_changes": "the kicked atoms", "about": "These values are gathered from the members' own records, and the series may have further members that aren't given here. A pair of members is compared in the methods that have both. The methods disagree on it if two put it in opposite orders, each by more than any stated margin, and it's otherwise too close to tell if one is within that margin. Signs are counted likewise. A percentage is null where the mean size is within the margin. Agreement between methods doesn't show that they're right.", "quantities": [{"quantity": "the least kick that takes it off, in eV", "methods_and_checks": ["Molecular dynamics in r²SCAN in VASP, on few k-points, with each threshold found to within 3%. Where surfaces are compared, each has one site, chosen for its few bonds to the host, and beside a foreign atom if any is. It needn't be the easiest site. A group's atoms all get the same velocity, and the threshold for a recoil of just one of them could be quite different. A sample was searched again in other functionals. Three thresholds in r²SCAN were checked against electron-beam damage. A threshold's largest part is the energy to free an atom, which was checked by 24 elements' cohesive energies, without zero-point or spin–orbit terms. In r²SCAN those are a mean of 0.36 eV (6%) off, and the differences between elements 0.51 eV (25%), of which 94% have the right sign. The three thresholds meet the marks that were set beforehand, but those differences miss theirs, of 20%, so a comparison between elemental solids is rough."], "members": [{"member": "O from atom 36, with 3 bonds to Ru", "r²SCAN": 5.65}, {"member": "Ru from atom 33, with 11 bonds to O and Ru", "note": "It probably has to squeeze past another atom.", "r²SCAN": 10.9}]}, {"quantity": "the frozen removal energy, in eV", "methods_and_checks": ["In VASP, on few k-points. The energy to take the kicked atoms far away with every atom frozen, theirs and the slab's, as single points on the r²SCAN structure. The slab and the free atoms are each neutral, and each the lowest that a few starting spins led to. The other methods start from r²SCAN's electronic states, and only rVV10 has long-range dispersion. Nothing relaxes, so it's more than a desorption energy. It can't be measured."], "members": [{"member": "O from atom 36, with 3 bonds to Ru", "r²SCAN": 5.48, "r²SCAN+rVV10": 5.62, "PBEsol": 6.22, "RPBE": 5.04}, {"member": "Ru from atom 33, with 11 bonds to O and Ru", "r²SCAN": 8.91, "r²SCAN+rVV10": 9.35, "PBEsol": 10.6, "RPBE": 8.0}], "agreement": {"margin": 0.1, "all methods": {"on_each_member's_sign": {"agree": 2, "disagree": 0}, "on_each_pair's_order": {"agree": 1, "disagree": 0}}, "r²SCAN+rVV10 against r²SCAN": {"on_each_member's_sign": {"agree": 2, "disagree": 0}, "on_each_pair's_order": {"agree": 1, "disagree": 0}, "mean_difference": 0.29, "mean_absolute_difference_as_percent_of_the_mean_size": 4.0, "mean_absolute_difference_in_changes_between_members_as_percent_of_their_mean_size": 8.7}, "PBEsol against r²SCAN": {"on_each_member's_sign": {"agree": 2, "disagree": 0}, "on_each_pair's_order": {"agree": 1, "disagree": 0}, "mean_difference": 1.21, "mean_absolute_difference_as_percent_of_the_mean_size": 16.9, "mean_absolute_difference_in_changes_between_members_as_percent_of_their_mean_size": 27.7}, "RPBE against r²SCAN": {"on_each_member's_sign": {"agree": 2, "disagree": 0}, "on_each_pair's_order": {"agree": 1, "disagree": 0}, "mean_difference": -0.675, "mean_absolute_difference_as_percent_of_the_mean_size": 9.4, "mean_absolute_difference_in_changes_between_members_as_percent_of_their_mean_size": 13.7}}}]}